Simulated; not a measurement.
{"formula": "RhPdGe", "space_group": "Pnma", "property": "optical response and colour of a metal", "method": {"name": "r²SCAN", "program": "dft", "known_error": "In our tests on 21 metals, its reflectance near 633 nm missed the measured one by 4 percentage points in the median, but by 19 to 28 in copper, TiN and AuAl₂, and in an earlier test by 38 in VN."}, "notes": ["The spectrum is that of independent particles, without local fields or spin–orbit coupling. The free electrons' damping isn't calculated, but taken as 0.1 eV. The transitions between bands are smeared by 0.1 eV, and their lifetimes, which would smooth peaks and dips, are left out.", "A reflectance is a flat surface's at normal incidence, and the colour is that of its mirror reflection in daylight. They and ε are means over polarisations. The film is free-standing and has that mean ε, and the sunlight is AM1.5G. The sphere is far smaller than the wavelength, and a value for a range is a mean over photon energy.", "The lowest plasmon is taken as the first energy at which ε₁ rises through zero with an ε₂ under 2, or under 5 if that zero is sharp. The strongest peak of energy loss can lie far higher. Over 8 eV ε₁ often grazes zero, so the plasmon can be many eV wide, and another zero could have counted. Its energy hasn't been tested against measurement."], "structure": {"cell": {"a": 5.972, "b": 3.961, "c": 7.42}, "sites": [["Rh", "4c", 0.1547, 0.25, 0.0678], ["Pd", "4c", 0.0344, 0.25, 0.6809], ["Ge", "4c", 0.2509, 0.25, 0.3838]], "relaxed_in": "r²SCAN", "starting_structure": "a guess, made by putting other elements into another crystal's structure, and relaxing or resizing it with learned potentials"}, "values": {"unscreened_plasma_energy_of_free_electrons_eV": 3.72, "least_unscreened_plasma_energy_over_polarisations_eV": 2.63, "polarisation_of_plasmon_and_onset": "along c", "lowest_plasmon_eV": 18.74, "interband_onset_eV": null, "reflectance_percent": {"450 nm": 49, "550 nm": 53, "633 nm": 53, "650 nm": 53}, "permittivity_at_633_nm": {"ε1": 2.1, "ε2": 21}, "interband_ε2": {"0.5 eV": 40, "0.75 eV": 48, "1 eV": 38, "1.25 eV": 27, "1.5 eV": 23, "2 eV": 21, "3 eV": 12, "5 eV": 8.0}, "colour_CIELAB": {"L*": 78, "a*": -2, "b*": 4, "C*": 5}, "sunlight_absorbed_by_an_opaque_piece_percent": 43, "daylight_through_a_10_nm_film_percent": 23, "width_of_hyperbolic_range_eV": 0.0, "absorption_of_a_small_sphere_in_water_um2_per_um3": {"400 to 700 nm": 16, "700 to 1350 nm": 5.5}, "mean_interband_ε2_from_800_to_2500_nm": 35}, "ground_state": {"method": "r²SCAN", "program": "dft", "energy_above_hull_meV_per_atom": 0, "magnetic_order": "none"}, "notes_on_the_results": {"notes": ["The free electrons' plasma energy is 3.72 eV (2.6 along a, 3.6 along b and 4.7 along c). The plasmon is given for light polarised along c, where the crystal conducts best. That polarisation's ε₁ first rises through zero at 1.63 eV, but with an ε₂ of 22 that is too damped to count as a plasmon. The lowest zero that is sharp, or has little loss, is the plasmon at 18.74 eV.", "For light polarised along c, the ε₂ of the transitions between bands is already over 1 at 0.3 eV, the lowest energy that is looked at, so no onset is given. A clear window, in which it stays under 1 just above the plasmon, is looked for only where the plasmon lies under 5 eV.", "At 633 nm, depending on the polarisation, it reflects 50% along a, 53% along b and 56% along c, a contrast of 6 points.", "The absorption of a small sphere of it in water has no strong, clear peak between 0.5 and 5 eV, but rises to 50 μm² per μm³ by 5 eV. The sphere's plasmon needs ε₁ near −3.5 and a small ε₂.", "From 2.04 eV to 4.57 eV, ε₁ is negative for one polarisation and positive for another, and that is the widest of several such stretches. But to count as hyperbolic it has to be larger in size than ε₂ in both, and no such range is 0.05 eV wide. Within that stretch it comes nearest at 3.03 eV, where ε is 1.5 + 12i along a, 1.6 + 12i along b and −1.7 + 12i along c."]}, "run_times": {"this_property": ["r²SCAN single point with independent-particle optics (12 atoms, 320 k-points, 160-point k-mesh for the optics, 194 bands, k·p interpolation between the k-points): 2.1 min on 4 vCPUs (AMD EPYC)."]}}